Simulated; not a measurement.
{"formula": "Tl2CrBr4", "space_group": "I4/mmm", "property": "magnetic ground state among collinear orders", "method": {"name": "r²SCAN+U+rVV10 (U = 1 eV on Cr)", "program": "dft", "known_error": "On oxides and halides with a U in our tests, it told rightly whether a magnet has a net moment or is an antiferromagnet in 158 of 184, missed measured ordered moments by 0.3 μB on average, and gave an order to 10 of 11 that really have none. Its competing phases and elements may have used any of our builds. Put on one zero, their energies agreed within 0.13 meV per atom in nine of ten, but about one magnetic run in fifty ended in another state."}, "notes": ["The moments are spins alone, and a site's is that within a sphere whose radius is about 0.4 of its atom's shortest bond.", "The values with spin–orbit coupling rest on a further run, with no atom moved and the spins started along c. All the others leave it out.", "The polarisation is averaged over about 0.1 eV."], "caution": "Some of these results are doubtful; see the notes after them.", "structure": {"cell": {"a": 5.227, "c": 16.082}, "sites": [["Tl", "4e", 0, 0, 0.3621], ["Cr", "2a", 0, 0, 0], ["Br", "4c", 0, 0.5, 0], ["Br", "4e", 0, 0, 0.1608]], "relaxed_in": "r²SCAN+U+rVV10 (U = 1 eV on Cr)", "starting_structure": "a calculated one from the Alexandria database"}, "values": {"magnetic_order": "ferromagnetic", "kind_of_order_is_decided_in_this_method": false, "net_moment_μB_per_formula_unit": 4.0, "magnetisation_T": 0.21, "site_moments_μB": {"Cr": 3.64}, "spin_polarisation_at_fermi_level_percent": 100, "whole_band_gap_of_the_insulating_spin_eV": 3.63, "with_spin_orbit": {"sizes_of_spin_moments_μB": {"Cr": 3.63}, "net_spin_moment_μB_per_formula_unit": 4.0}, "without_it_on_the_same_k_points": {"sizes_of_spin_moments_μB": {"Cr": 3.63}, "net_spin_moment_μB_per_formula_unit": 4.0}, "list_of_orders": [{"order": "parallel spins", "energy_meV_per_magnetic_atom": 0}, {"order": "spins opposed in none of the Cr–Cr pairs at 5.24 Å and all at 8.84 Å", "energy_meV_per_magnetic_atom": 1.0}, {"order": "spins opposed in 1/4 of the Cr–Cr pairs at 5.24 Å and 1/4 at 8.84 Å", "energy_meV_per_magnetic_atom": 46}, {"order": "spins opposed in half of the Cr–Cr pairs at 5.24 Å and half at 8.84 Å", "energy_meV_per_magnetic_atom": 98}, {"order": "spins opposed in all of the Cr–Cr pairs at 5.24 Å and half at 8.84 Å", "energy_meV_per_magnetic_atom": 130}]}, "ground_state": {"method": "r²SCAN+U+rVV10", "program": "dft", "energy_above_hull_meV_per_atom": 36}, "notes_on_the_results": {"notes": ["By their coarse meshes of k-points, the list's energies can be several meV off.", "The magnetic order is undecided, since the lowest states are too close to rank with confidence. One of them has opposed spins and no net moment, and the values are for another. The pairs that Br bridges at over 140° are Cr–Br–Cr at 5.23 Å (180°).", "This is the lowest state found from five collinear starts. The list's distances and energies, per Cr, are from rougher runs with fewer k-points, on the structure relaxed from parallel spins. With the two compared states relaxed and with the full k-points, the best other state lies 1.1 meV per Cr higher.", "The Cr ions lie on a symmetry axis and, by a rough count from the net moment, may have their d level partly filled, and no run started from a Jahn–Teller distortion that alternates from ion to ion. So r²SCAN+U+rVV10 could have missed a gap that needs such a distortion, or an order of the orbitals or charges.", "The electrons with a U may settle in several states, and this is the lowest that a search found in this cell.", "It is a half-metal, with its gap in the minority spin.", "The crystal comes out as a metal with its U, which suits insulators: a U favours moments, and an order of charges or orbitals that would open a gap can be missed."]}}